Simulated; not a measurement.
{"formula": "Sr2SnO4", "space_group": "I4/mmm", "property": "core-level shift in X-ray photoemission", "of": {"line": "Sn 3d", "reference": "white tin, in space group 141"}, "method": {"name": "r²SCAN without spin–orbit coupling, with a core electron taken out of one atom in a supercell of 63 atoms, and the valence electrons relaxed (ΔSCF). Our own script subtracts the reference crystal's result", "program": "VASP 6.6.1, with our DFT code and pydefect 0.10.1 for a charged supercell's images", "known_error": "In our tests on 16 lines of oxides with a gap, 11 shifts were 0.4 to 1.5 eV above the measured ones, by 1.1 on average, and the others, which were Ti's and those of the narrow-gap Bi₂O₂Se, were up to 0.8 below them."}, "notes": ["The hole leaves the supercell charged. The screening part includes a correction of +0.59 eV for its periodic images, with the electrons' permittivity of 3.6 to 3.7 that our DFT code gives in r²SCAN.", "Counted from the valence band's top, as the known error's measurements of such crystals are too, a shift tells as much of that top as of the atom's charge. Counted from the Fermi level, as most spectra are, the line would lie higher by up to that top's real distance from the conduction band. The top is r²SCAN's, whose error differs between kinds of state, so a small shift between two crystals with unlike tops may be the functional's.", "A positive shift is a higher binding energy than the reference's. The initial-state part is from the level's depth in the ground state, and the screening part is positive where the hole is screened less well than in the reference. Satellites, vibrations and surfaces are left out.", "The level's depth is from the crystal's own cell, and the screening part from two runs of the supercell with the same settings, with the hole and without. There the hole's atom is a species of its own, and the others may have softer PAW files.", "The reference was calculated at its measured structure.", "The remaining notes are on the crystal's structure and ground state.", "The gap in r²SCAN is typically 20 to 30% too narrow, by our tests."], "values": {"binding_energy_from_the_valence_band_top_eV": 484.17, "binding_energy_shift_eV": -0.73, "initial_state_part_eV": -2.59, "screening_part_eV": 1.85, "counted_from": "the valence band's top", "reference_counted_from": "the Fermi level"}, "structure": {"cell": {"a": 4.057, "c": 12.622}, "sites": [["Sr", "4e", 0, 0, 0.3537], ["Sn", "2a", 0, 0, 0], ["O", "4c", 0, 0.5, 0], ["O", "4e", 0, 0, 0.1633]], "relaxed_in": "r²SCAN", "starting_structure": "a calculated one from the Materials Project"}, "ground_state": {"method": "r²SCAN", "program": "our DFT code", "energy_above_hull_meV_per_atom": 6, "magnetic_order": "none"}, "notes_on_the_results": {"notes": ["The remaining notes are on the crystal's structure and ground state.", "The crystal lies 6 meV per atom above another structure of this formula, one from the Materials Project in space group P4_2/ncm."]}, "run_times": {"this_property": ["Our DFT code, r²SCAN DFPT permittivity and Born charges with their ground state (7 atoms, 100 k-points, further k-points of its own for the field's response): 6 s on 4 vCPUs (AMD EPYC).", "pydefect, image-charge correction: 1 s on 4 vCPUs (AMD EPYC).", "Its runs, timed or not, include those on its reference."]}}